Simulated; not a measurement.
{"formula": "RbLi2YBr6", "space_group": "R3", "property": "band gap", "method": {"name": "HSE06, without phonons or spin–orbit coupling, but for the values that name the coupling", "program": "dft"}, "notes": ["HSE06's band edges were sought on its k-mesh, at points where the ground state's bands lie at or near their edges, and where its own levels pointed to a narrower gap. So a place that symmetry doesn't fix is usually taken from those bands, and is only rough.", "The change that spin–orbit coupling makes to the gap is from HSE06 made self-consistent with it.", "Coordinates of k are in the reciprocal axes of the conventional cell."], "structure": {"cell": {"a": 7.213, "c": 19.525}, "sites": [["Rb", "3a", 0, 0, 0], ["Li", "3a", 0, 0, 0.2155], ["Li", "3a", 0, 0, 0.7266], ["Y", "3a", 0, 0, 0.5336], ["Br", "9b", 0.0054, 0.3478, 0.4665], ["Br", "9b", 0.1064, 0.7686, 0.2951]], "relaxed_in": "r²SCAN+rVV10", "starting_structure": "a calculated one from the Alexandria database"}, "values": {"band_gap_eV": 5.52, "gap_type": "indirect, but nearly direct", "valence_top_at": "near k = (0, 0.44, 0.39)", "conduction_bottom_at": "zone-boundary point k = (0.5, 0, 0.5)", "least_direct_gap_eV": 5.55, "least_direct_gap_at": "near k = (0.46, 0.03, 0.11)", "band_gap_with_spin_orbit_eV": 5.38, "gap_type_with_spin_orbit": "indirect", "valence_top_with_spin_orbit_at": "near k = (0, 0, 0.25)", "least_direct_gap_with_spin_orbit_eV": 5.42}, "ground_state": {"method": "r²SCAN+rVV10", "program": "dft", "energy_above_hull_meV_per_atom": 44, "band_gap_eV": 4.74, "magnetic_order": "none"}, "notes_on_the_results": {"notes": ["At their nearest, the two edges' k-points lie 0.29 Å⁻¹ apart."], "on_the_method": {"known_error": "In our tests on ten ionic halides to which it gave 4 to 6 eV, HSE06 was 1.1 to 2.6 eV narrower than the measured band gap."}}, "run_times": {"this_property": ["HSE06 single point with band energies (10 atoms, 25 k-points, bands at 5 k-points): 32 s on 16 vCPUs (Intel Xeon).", "r²SCAN+SOC single point with band energies (10 atoms, 25 k-points, with a search for the band edges over many further k-points): 11 s on 16 vCPUs (Intel Xeon).", "HSE06+SOC single point with band energies (10 atoms, 25 k-points, bands at 5 k-points): 4.3 min on 16 vCPUs (Intel Xeon).", "r²SCAN single point, 2 runs (10 atoms): 11 s (50 k-points) and 18 s (5×5×5 k-mesh) on 4 vCPUs (Intel Xeon).", "r²SCAN single point with band energies, 4 runs (10 atoms, 50 k-points): from 15 s (bands at 15 k-points) to 24 s (bands at 42 k-points) on 4 vCPUs (Intel Xeon), summing to 76 s.", "Together these used 87 vCPU-minutes."]}}